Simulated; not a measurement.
{"formula": "HfCoRh2", "space_group": "P4/mmm", "property": "magnetic ground state among collinear orders", "method": {"name": "r²SCAN", "program": "dft", "known_error": "On metals of V to Ni other than oxides and halides in our tests, it told rightly whether a magnet has a net moment or is an antiferromagnet in 82 of 96, made strong magnets' net moments 14% too large on average, and gave moments to 13 of 22 that have no magnetic order. Its competing phases and elements may have used any of our builds. Put on one zero, their energies agreed within 0.13 meV per atom in nine of ten, but about one magnetic run in fifty ended in another state."}, "notes": ["The moments are spins alone, and a site's is that within a sphere whose radius is about 0.4 of its atom's shortest bond.", "The values with spin–orbit coupling rest on a further run, with no atom moved and the spins started along c. All the others leave it out.", "Moments that are too large can reverse the polarisation's sign, as they do in iron.", "r²SCAN puts the magnetic metals Cr, Fe and Co too low in energy beside many of their compounds, so one that has been made can seem unstable, most of all where that element is among its competing phases.", "In our tests r²SCAN made most magnetic metals' net moments too large, a few by over half. A weak moment can be several times too large, and even a large one may not be real."], "caution": "Some of these results are doubtful; see the notes after them.", "structure": {"cell": {"a": 4.03, "c": 3.623}, "sites": [["Hf", "1a", 0, 0, 0], ["Co", "1c", 0.5, 0.5, 0], ["Rh", "2e", 0, 0.5, 0.5]], "relaxed_in": "r²SCAN", "starting_structure": "a calculated one from the Alexandria database"}, "values": {"magnetic_order": "ferromagnetic", "kind_of_order_is_decided_in_this_method": true, "net_moment_μB_per_formula_unit": 2.44, "magnetisation_T": 0.48, "site_moments_μB": {"Hf": -0.1, "Co": 2.09, "Rh": 0.32}, "spin_polarisation_at_fermi_level_percent": -50, "with_spin_orbit": {"sizes_of_spin_moments_μB": {"Co": 2.09, "Rh": 0.32}, "net_spin_moment_μB_per_formula_unit": 2.43}, "without_it_on_the_same_k_points": {"sizes_of_spin_moments_μB": {"Co": 2.09, "Rh": 0.32}, "net_spin_moment_μB_per_formula_unit": 2.43}, "list_of_orders": [{"order": "parallel spins", "energy_meV_per_magnetic_atom": 0}, {"order": "spins opposed in none of the Co–Co pairs at 3.62 Å and 1/4 at 4.03 Å", "energy_meV_per_magnetic_atom": 27}, {"order": "spins opposed in none of the Co–Co pairs at 3.62 Å and all at 4.03 Å", "energy_meV_per_magnetic_atom": 75}, {"order": "spins opposed in none of the Co–Co pairs at 3.62 Å and half at 4.03 Å", "energy_meV_per_magnetic_atom": 79}, {"order": "spins opposed in all of the Co–Co pairs at 3.62 Å and half at 4.03 Å", "energy_meV_per_magnetic_atom": 127}]}, "ground_state": {"method": "r²SCAN", "program": "dft", "energy_above_hull_meV_per_atom": 47}, "notes_on_the_results": {"notes": ["By their coarse meshes of k-points, the list's energies can be several meV off.", "The polarisation is averaged over about 0.1 eV, and is negative since it favours the minority spin.", "This is the lowest state found from 12 collinear starts. The list's distances and energies, per Co, are from rougher runs with fewer k-points, on the structure relaxed from parallel spins. With the two compared states relaxed and with the full k-points, the best other state of short period (spins opposed in none of the pairs at 3.62 Å and half at 4.03 Å) lies 58 meV per Co higher. An order that turns over less often, as with two layers up and two down, or unevenly, as with one spin in four, lies closer to parallel spins, at +23 meV per Co with the full k-points, but isn't counted as the best other state. The list leaves out further states, from +90 up.", "The best other state, which lay at +79 meV per Co in the rougher runs, has relaxed into a structure that differs from the ground state's by a strain of up to 1.7% and shifts of up to 0.02 Å. A start with parallel spins that is relaxed from there reaches no clearly lower form."]}}